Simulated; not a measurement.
{"formula": "ZnP2", "space_group": "P2_1/c", "property": "effective masses", "method": {"name": "r²SCAN without spin–orbit coupling or phonons, as the bare bands' conductivity masses, averaged over each edge's carriers at 300 K", "program": "The DFT code and BoltzTraP2 26.3.1", "known_error": "In our tests against HSE06 with spin–orbit coupling, r²SCAN's mean masses were 8% off for the electrons of 12 semiconductors and 13% off for the holes of nine, which were mostly too light."}, "notes": ["A carrier's mass is the harmonic mean over directions.", "The distance to the next band is the least at one k-point, among the states within 0.1 eV of the edge."], "structure": {"cell": {"a": 8.811, "b": 7.264, "c": 7.534, "beta": 102.35}, "sites": [["Zn", "4e", 0.082, 0.2472, 0.3945], ["Zn", "4e", 0.3923, 0.5962, 0.2244], ["P", "4e", 0.0766, 0.7439, 0.8949], ["P", "4e", 0.2351, 0.5191, 0.4401], ["P", "4e", 0.242, 0.5157, 0.9283], ["P", "4e", 0.3756, 0.573, 0.7166]], "relaxed_in": "r²SCAN", "starting_structure": "a calculated one from the Materials Project"}, "values": {"electron_mass_mₑ": 0.38, "electron_masses_by_direction_mₑ": {"at 2° from c": 0.17, "at 2° from the normal to the bc plane": 1.0, "along b": 1.2}, "electron_density_of_states_mass_mₑ": 0.51, "effective_density_of_conduction_states_at_300_K_per_cm3": 9e+18, "conduction_bottom_at": "Γ", "distance_to_the_next_conduction_band_eV": 0.16, "hole_mass_mₑ": 0.43, "hole_masses_by_direction_mₑ": {"along c": 0.18, "normal to the bc plane": 0.91, "along b": 7.7}, "hole_density_of_states_mass_mₑ": 1.2, "effective_density_of_valence_states_at_300_K_per_cm3": 3.4e+19, "valence_top_at": "Γ", "distance_to_the_next_valence_band_eV": 0.0}, "measured": ["Measured: hole mass 4.27 m_e (along a, exciton reflectivity and transmission spectra)."], "ground_state": {"method": "r²SCAN", "program": "dft", "energy_above_hull_meV_per_atom": 0, "magnetic_order": "none"}, "notes_on_the_results": {"notes": ["The remaining notes are on the crystal's structure and ground state.", "At its size, the gap in r²SCAN is typically 20 to 40% too narrow, by our tests, and can be under half the real one."]}, "run_times": {"this_property": ["r²SCAN single point with band energies, 6 runs (24 atoms, 54 k-points): from 23 s (bands at 39 k-points) to 73 s (bands at 320 k-points) on 16 vCPUs, summing to 3.9 min.", "BoltzTraP2, band interpolation and Boltzmann transport (24 atoms, 4 bands, 690 irreducible k-points): 21 s on 4 vCPUs (AMD EPYC).", "Together these used 63 vCPU-minutes."]}}